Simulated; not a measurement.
{"formula": "Ba5Sb4", "space_group": "Cmce", "property": "point defect", "of": {"defect": "C on Sb's site", "site": ["Sb", "8f", 0, 0.1129, 0.6127]}, "method": {"name": "HSE06 supercell at one k-point, with the atoms held where r²SCAN+rVV10 left them after a search in PBEsol, and corrected for its size", "program": "VASP 6.6.1, with our DFT code for the band gap and the permittivities, and pydefect 0.10.1 for the correction"}, "notes": ["Charges from +1 to −1 were calculated, in a supercell of 54 atoms whose images lie 12.8 Å apart. There, at one mean-value k-point, away from Γ, VASP relaxed eleven defect structures with PBEsol, and then, with r²SCAN+rVV10, the best at each charge that the defect held. A relaxation stops, often at its first step in the second functional, once it is predicted to gain under 4 meV more in the first or 8 meV in the second, and that gain is counted. One that runs out of steps may have up to 50 meV left. The size correction (after Kumagai and Oba) uses a static permittivity of 18 to 20 by axis. Of two sites it is on the one that is lowest at a charge of −1, by 0.93 eV in PBEsol. Its other charges were started only there, and on another site its levels may differ.", "Only the nearest neighbours are listed, so longer bonds may be left out."], "caution": "Some of these results are doubtful; see the notes after them.", "values": {"host_band_gap_eV": 0.73, "stable_charges": [0, -1], "transition_levels": [{"charges": "0/-1", "above_valence_band_eV": 0.52, "below_conduction_band_eV": 0.21}]}, "structure": {"cell": {"a": 17.788, "b": 9.055, "c": 9.102}, "sites": [["Ba", "4a", 0, 0, 0], ["Ba", "16g", 0.1462, 0.1697, 0.3342], ["Sb", "8d", 0.1987, 0, 0], ["Sb", "8f", 0, 0.1129, 0.6127]], "relaxed_in": "r²SCAN+rVV10", "starting_structure": "a measured one from the Crystallography Open Database"}, "ground_state": {"method": "r²SCAN+rVV10", "program": "our DFT code", "energy_above_hull_meV_per_atom": 0, "magnetic_order": "none"}, "notes_on_the_results": {"notes": ["VASP then ran HSE06 on four of the defect's structures and on the perfect cell, with the atoms held. Those are the states that were stable in r²SCAN or might become so, and the hybrid hasn't tested any other charge. The valence-band top is the perfect cell's highest level, moved by r²SCAN's step from its k-point to the true top, and the gap of 0.7 eV is HSE06's by our DFT code. These values leave out spin–orbit coupling, which narrows the ground state's gap by 0.02 eV.", "As the Fermi level rises through the gap, the defect's charge goes from 0 to −1. (0/−1) lies 0.52 eV above the valence-band top and 0.21 eV below the conduction-band bottom. No positive state was found to be stable in the gap (though the crossing (+1/0) lies only 0.49 eV inside the valence band).", "Counting from the valence-band top, the study from r²SCAN+rVV10's energies, in the same gap, has (0/−1) at 0.45 eV.", "At a charge of −1, it has 1 Sb at 2.22 Å, where Sb had 1 Sb at 2.90 Å, and lies 1.4 Å off the site. At a charge of 0, with one unpaired electron and 76% of the atoms' spin on one C, it has 1 Sb at 2.19 Å, where Sb had 1 Sb at 2.90 Å, and lies 1.4 Å off the site.", "At a charge of +1, HSE06 leaves a force of 0.8 eV/Å, net of any in the perfect cell, on an atom of a localised state that misses being stable by 0.49 eV, so that state might gain up to some tenths of an eV by relaxing.", "In the study in r²SCAN, the last electron at a charge of −1 is bound hardly more deeply, if at all, than one that traps itself in the perfect crystal, which gains at least 0.19 eV with its self-interaction avoided. So it may belong or pass to the host, and that charge may not be stable.", "The remaining notes are on the crystal's structure and ground state.", "In r²SCAN+rVV10, a gap as narrow as this crystal's is often half the real one, or less."], "on_the_method": {"known_error": "Only two deep acceptors' levels were checked, which were 0.06 and 0.13 eV deeper than measured."}}, "run_times": {"this_property": ["Our DFT code, r²SCAN single point, 2 runs (18 atoms): 23 s (3×3×3 k-mesh) and 34 s (72 k-points) on 4 vCPUs (Intel Xeon).", "Our DFT code, r²SCAN single point with band energies, 2 runs (18 atoms, 36 k-points): 17 s (bands at 52 k-points) and 17 s (bands at 46 k-points) on 16 vCPUs (AMD EPYC).", "Our DFT code, r²SCAN single point with band energies, 2 runs (18 atoms, 36 k-points): 26 s (bands at 7 k-points) and 2.1 min (bands at 33 k-points) on 4 vCPUs (Intel Xeon).", "Our DFT code, HSE06 single point with band energies (18 atoms, 3×3×3 k-mesh, bands at 5 k-points): 6.2 min on 32 vCPUs (AMD EPYC).", "Our DFT code, r²SCAN single point with band energies (18 atoms, 36 k-points, bands at 4 k-points): 33 s on 4 vCPUs (AMD EPYC).", "Our DFT code, r²SCAN DFPT Γ-point phonons, permittivity and Born charges with their ground state (18 atoms, 36 k-points, further k-points of its own for the field's response): 2.6 min on 16 vCPUs (AMD EPYC).", "pydefect, finite-size charge corrections, 24 runs: 2 to 4 s each on 4 vCPUs (AMD EPYC), summing to 63 s.", "Its runs, timed or not, include those on the perfect crystal, and the semilocal search for the defect's structures."]}}